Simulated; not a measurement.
{"formula": "Na2PbTcCl8", "space_group": "P2/m", "property": "electric field gradients and quadrupole couplings", "method": {"name": "r²SCAN+rVV10", "program": "dft", "known_error": "In our tests on 74 crystals, none a known magnet or with a U, 83 quadrupole couplings lay typically 10% from the measured ones, but small ones can be far off, and in four salts with nearly degenerate d orbitals Fe's Mössbauer splittings were mostly 1.6 to 3 times too large."}, "notes": ["The gradients are for atoms at rest. Vzz is the tensor's principal value of largest size. A coupling is the size of eQVzz/h, for the isotope's tabulated quadrupole moment Q (Stone, IAEA, INDC(NDS)-0833, 2021). A site's number counts its element's sites in the structure's order.", "Spin–orbit coupling is left out, which can move the gradients at and beside Pb. In our tests it moved some heavy elements' by next to nothing, and Bi's in Bi₂Se₃ by over half.", "We haven't compared a gradient at Pb with measurement, so the known error doesn't cover it.", "The gradients are those of the magnetic state, whose order, uneven filling of the orbitals or slight distortion can give a site a gradient or an asymmetry that the structure's symmetry forbids. Where it makes a site's atoms differ, the largest is given. An NQR line leaves out the hyperfine field of that order, which would split it.", "The remaining notes are on the crystal's structure and ground state.", "Without a U, the gap in r²SCAN+rVV10 of a compound with moments on an open d shell can be several times too narrow.", "r²SCAN+rVV10 can choose the wrong magnetic order, or give one to a crystal that really has none."], "values": {"sites": {"Na": {"Vzz_1e21_V_per_m2": 0.63, "asymmetry": 0.07, "isotope": "23Na", "quadrupole_coupling_size_MHz": 1.58, "highest_NQR_line_MHz": 0.79}, "Pb": {"Vzz_1e21_V_per_m2": -37.0, "asymmetry": 0.6}, "Tc": {"Vzz_1e21_V_per_m2": -1.47, "asymmetry": 0.06, "isotope": "99Tc", "quadrupole_coupling_size_MHz": 4.59, "highest_NQR_line_MHz": 0.765}, "Cl1": {"Vzz_1e21_V_per_m2": 4.46, "asymmetry": 0.48, "Vzz_axis": "towards a neighbouring Pb", "isotope": "35Cl", "quadrupole_coupling_size_MHz": 8.81, "highest_NQR_line_MHz": 4.57}, "Cl2": {"Vzz_1e21_V_per_m2": 16.6, "asymmetry": 0.13, "Vzz_axis": "towards a neighbouring Tc", "isotope": "35Cl", "quadrupole_coupling_size_MHz": 32.7, "highest_NQR_line_MHz": 16.4}, "Cl3": {"Vzz_1e21_V_per_m2": 13.9, "asymmetry": 0.68, "Vzz_axis": "towards a neighbouring Tc", "isotope": "35Cl", "quadrupole_coupling_size_MHz": 27.4, "highest_NQR_line_MHz": 14.8}}}, "structure": {"cell": {"a": 6.058, "b": 8.207, "c": 6.325, "beta": 90.9}, "sites": [["Na", "2i", 0, 0.2541, 0], ["Pb", "1g", 0.5, 0, 0.5], ["Tc", "1h", 0.5, 0.5, 0.5], ["Cl", "2m", 0.2304, 0, 0.148], ["Cl", "2n", 0.2773, 0.5, 0.1898], ["Cl", "4o", 0.2713, 0.296, 0.6451]], "relaxed_in": "r²SCAN+rVV10", "starting_structure": "a calculated one from the Alexandria database"}, "ground_state": {"method": "r²SCAN+rVV10", "program": "dft", "energy_above_hull_meV_per_atom": 79, "magnetic_order": "antiferromagnetic"}, "notes_on_the_results": {"notes": ["By Löwdin's projections, Cl1's p orbital along the axis of Vzz holds 1.79 electrons, and the two across it 1.93 each on average; Cl2's p orbital along the axis of Vzz holds 1.65 electrons, and the two across it 1.92 each on average; Cl3's p orbital along the axis of Vzz holds 1.66 electrons, and the two across it 1.88 each on average. These counts move charge from anions to cations, so they compare only between sites with like neighbours, and to about 0.03 electron. In our tests such counts followed large changes of a gradient, but not always those of about 10%."]}, "run_times": {"this_property": ["r²SCAN+rVV10 single point with electric field gradients (24 atoms, 75 k-points, spin-polarised): 43 s on 16 vCPUs (Intel Xeon).", "r²SCAN+rVV10 single point (24 atoms, 75 k-points, spin-polarised): 75 s on 16 vCPUs (Intel Xeon).", "Together these used 31 vCPU-minutes."]}}